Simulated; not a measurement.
{"formula": "Tl2ZnI4", "space_group": "P2_1", "property": "refractive index and optical absorption", "method": {"name": "r²SCAN with spin–orbit coupling, by independent particles, with the shift that would give HSE06's gap without the coupling, and without excitons, local fields or phonons", "program": "dft", "known_error": "In our tests it missed 15 measured gaps of compounds of Tl, Pb or Bi by 0.4 eV on average, mostly too low, and eight refractive indices were 4% too high."}, "notes": ["Each transition is smeared by 0.1 eV, which limits how well an onset is placed.", "In our tests on five halides of Tl or Pb, HSE06's gap with the coupling was 0.4 to 1.0 eV narrower than the measured one.", "The remaining notes are on the crystal's structure and ground state.", "Without spin–orbit coupling, the gap in r²SCAN+rVV10 of a halide of Tl or Pb is typically about 10% too narrow.", "With spin–orbit coupling a gap in r²SCAN+rVV10 is usually too narrow, so it needn't be nearer the real one than the gap without."], "structure": {"cell": {"a": 7.706, "b": 8.009, "c": 9.214, "beta": 107.61}, "sites": [["Tl", "2a", 0.2321, 0, 0.0566], ["Tl", "2a", 0.2506, 0.9899, 0.5647], ["Zn", "2a", 0.2159, 0.5452, 0.8005], ["I", "2a", 0.0243, 0.2712, 0.7487], ["I", "2a", 0.0345, 0.2799, 0.2679], ["I", "2a", 0.4044, 0.576, 0.0864], ["I", "2a", 0.4123, 0.5689, 0.615]], "relaxed_in": "r²SCAN+rVV10", "starting_structure": "a measured one from the Crystallography Open Database"}, "values": {"refractive_index_at_long_wavelengths": 2.27, "electronic_permittivity": 5.15, "refractive_index_at_589_nm": 2.43, "refractive_index_at_589_nm_by_polarisation": {"along b": 2.39, "nearly perpendicular to the bc plane": 2.43, "at 3° from c": 2.48}, "birefringence_at_long_wavelengths": 0.068, "birefringence_at_589_nm": 0.086, "abbe_number": 9.7, "onset_of_direct_absorption_at_1_per_μm_eV": 3.13, "onset_above_band_gap_eV": 0.12, "onset_of_direct_absorption_at_10_per_μm_eV": 3.45, "direct_absorption_at_589_nm_per_μm": 0, "efficiency_of_an_ideal_solar_cell_0.5_μm_thick_by_direct_absorption_percent": 3.3}, "ground_state": {"method": "r²SCAN+rVV10", "program": "dft", "energy_above_hull_meV_per_atom": 1, "magnetic_order": "none"}, "notes_on_the_results": {"notes": ["Every transition is moved up by 0.37 eV, which without the coupling would make the least direct gap 3.55 eV, as in HSE06. The coupling narrows r²SCAN's least direct gap by 0.50 eV, to 2.68 eV, which the shift makes 3.06 eV. It narrows r²SCAN's band gap by 0.55 eV, and the same change turns the 3.55 eV in HSE06 into 3.00 eV.", "The polarisations' onsets lie close together: their spread, from where one reaches 1 per μm to where all do, is 0.02 eV.", "Up to 10 eV, the mean ε₂, smoothed, has a peak of 7.8 at 5.1 eV.", "Sunlight (AM1.5G) offers 1.8 mA/cm² above the band gap of 3.00 eV, of which a film 500 nm thick on a mirror, with no reflection at its front, absorbs 1.3 by direct transitions. With only the radiative loss of a perfect absorber with that gap, a film's efficiency would be 3.3%.", "Without the coupling, by the same functional and shift, absorption would reach 1 per μm at 3.67 eV, which is 0.12 eV above its band gap of 3.55 eV; the spread between polarisations would be 0.09 eV; the index at 589 nm would be 2.39; the Abbe number would be 13.1; a film's efficiency would be 0.7%."]}, "run_times": {"this_property": ["r²SCAN single point, 2 runs (14 atoms): 23 s (3×3×3 k-mesh) and 72 s (72 k-points) on 4 vCPUs (AMD EPYC).", "r²SCAN single point with band energies, 2 runs (14 atoms, 3×3×3 k-mesh): 23 s (bands at 50 k-points) and 26 s (bands at 56 k-points) on 16 vCPUs (AMD EPYC).", "r²SCAN single point with band energies (14 atoms, 3×3×3 k-mesh, bands at 15 k-points): 38 s on 4 vCPUs (AMD EPYC).", "HSE06 single point with band energies (14 atoms, 12 k-points, bands at 8 k-points): 86 s on 16 vCPUs (AMD EPYC).", "r²SCAN+SOC single point with band energies (14 atoms, 3×3×3 k-mesh, with a search for the band edges over many further k-points): 45 s on 16 vCPUs (AMD EPYC).", "r²SCAN+SOC single point with independent-particle optics (14 atoms, 40 k-points, 320-point k-mesh for the optics, 182 empty bands): 47 min on 16 vCPUs (AMD EPYC).", "r²SCAN single point with independent-particle optics (14 atoms, 40 k-points, 320-point k-mesh for the optics, 91 empty bands): 6.1 min on 16 vCPUs (AMD EPYC).", "r²SCAN single point with independent-particle optics (14 atoms, 30 k-points, 91 empty bands): 28 min on 4 vCPUs (AMD EPYC).", "Together these used 17 vCPU-hours."]}}